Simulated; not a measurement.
{"series": "The step along [1-210] (that of faces tilted towards (10-10)) on Co(10-11)", "what_changes": "the terraces' width", "about": "These values are gathered from the members' own records, and the series may have further members that aren't given here. A pair of members is compared in the methods that have both. The methods disagree on it if two put it in opposite orders, each by more than any stated margin, and it's otherwise too close to tell if one is within that margin. Signs are counted likewise. A percentage is null where the mean size is within the margin. Agreement between methods doesn't show that they're right.", "quantities": [{"quantity": "the step's energy, in meV/Å, with its lowest ending", "methods_and_checks": ["Single points in VASP on PBEsol's structures, each stretched to the method's own bulk lattice, at 0 K and with no reconstruction. The slabs are about 18 Å thick, with 0.3 eV of smearing. The method missed our check against 13 measured step energies: r²SCAN+rVV10 was within 20% on Cu, Ag, Pt and Pb, but far off on TiN(111) and Nb(110). Its dipoles were 28% and 76% under two measured ones. For cobalt, r²SCAN+rVV10 may be unreliable. Unlike PBEsol, RPBE and the LDA, it puts the fcc crystal below the hcp one in our runs, and its energies of steps on fcc Co(100) are 53 to 71% above PBEsol's."], "members": [{"member": "8.0 Å, on (20-21)", "r²SCAN+rVV10": 40.0, "PBEsol": 42.0, "RPBE": 26.0, "LDA": 50.2}, {"member": "12.5 Å, on (30-32)", "note": "Of the first ending: The single points leave forces of up to 0.45 eV/Å in r²SCAN+rVV10, so relaxing further in that method would change the energy more than usual.", "r²SCAN+rVV10": 45.4, "PBEsol": 42.6, "RPBE": 26.6, "LDA": 49.5}, {"member": "17.0 Å, on (40-43)", "note": "Of the first ending: The single points leave forces of up to 0.49 eV/Å in r²SCAN+rVV10, so relaxing further in that method would change the energy more than usual.", "r²SCAN+rVV10": 45.7, "PBEsol": 42.1, "RPBE": 26.5, "LDA": 49.3}], "agreement": {"margin": 3.0, "all methods": {"on_each_member's_sign": {"agree": 3, "disagree": 0}, "on_each_pair's_order": {"agree": 0, "disagree": 0, "too_close_to_tell": 3}}, "PBEsol against r²SCAN+rVV10": {"on_each_member's_sign": {"agree": 3, "disagree": 0}, "on_each_pair's_order": {"agree": 0, "disagree": 0, "too_close_to_tell": 3}, "mean_difference": -1.47, "mean_absolute_difference_as_percent_of_the_mean_size": 6.4, "mean_absolute_difference_in_changes_between_members_as_percent_of_their_mean_size": 98.2}, "RPBE against r²SCAN+rVV10": {"on_each_member's_sign": {"agree": 3, "disagree": 0}, "on_each_pair's_order": {"agree": 0, "disagree": 0, "too_close_to_tell": 3}, "mean_difference": -17.3, "mean_absolute_difference_as_percent_of_the_mean_size": 39.7, "mean_absolute_difference_in_changes_between_members_as_percent_of_their_mean_size": 91.2}, "LDA against r²SCAN+rVV10": {"on_each_member's_sign": {"agree": 3, "disagree": 0}, "on_each_pair's_order": {"agree": 0, "disagree": 0, "too_close_to_tell": 3}, "mean_difference": 5.97, "mean_absolute_difference_as_percent_of_the_mean_size": 13.7, "mean_absolute_difference_in_changes_between_members_as_percent_of_their_mean_size": 115.8}}}, {"quantity": "the step's dipole, in debye for each period, with its lowest ending", "methods_and_checks": ["Single points in VASP on PBEsol's structures, each stretched to the method's own bulk lattice, at 0 K and with no reconstruction. The slabs are about 18 Å thick, with 0.3 eV of smearing. The method missed our check against 13 measured step energies: r²SCAN+rVV10 was within 20% on Cu, Ag, Pt and Pb, but far off on TiN(111) and Nb(110). Its dipoles were 28% and 76% under two measured ones. For cobalt, r²SCAN+rVV10 may be unreliable. Unlike PBEsol, RPBE and the LDA, it puts the fcc crystal below the hcp one in our runs, and its energies of steps on fcc Co(100) are 53 to 71% above PBEsol's."], "members": [{"member": "8.0 Å, on (20-21)", "r²SCAN+rVV10": 0.007, "PBEsol": 0.039, "RPBE": 0.027, "LDA": 0.039}, {"member": "12.5 Å, on (30-32)", "note": "Of the first ending: The single points leave forces of up to 0.45 eV/Å in r²SCAN+rVV10, so relaxing further in that method would change the energy more than usual.", "r²SCAN+rVV10": -0.004, "PBEsol": 0.036, "RPBE": 0.024, "LDA": 0.042}, {"member": "17.0 Å, on (40-43)", "note": "Of the first ending: The single points leave forces of up to 0.49 eV/Å in r²SCAN+rVV10, so relaxing further in that method would change the energy more than usual.", "r²SCAN+rVV10": -0.011, "PBEsol": 0.033, "RPBE": 0.021, "LDA": 0.037}], "agreement": {"margin": 0.02, "all methods": {"on_each_member's_sign": {"agree": 0, "disagree": 0, "too_close_to_tell": 3}, "on_each_pair's_order": {"agree": 0, "disagree": 0, "too_close_to_tell": 3}}, "PBEsol against r²SCAN+rVV10": {"on_each_member's_sign": {"agree": 0, "disagree": 0, "too_close_to_tell": 3}, "on_each_pair's_order": {"agree": 0, "disagree": 0, "too_close_to_tell": 3}, "mean_difference": 0.0387, "mean_absolute_difference_as_percent_of_the_mean_size": null, "mean_absolute_difference_in_changes_between_members_as_percent_of_their_mean_size": null}, "RPBE against r²SCAN+rVV10": {"on_each_member's_sign": {"agree": 0, "disagree": 0, "too_close_to_tell": 3}, "on_each_pair's_order": {"agree": 0, "disagree": 0, "too_close_to_tell": 3}, "mean_difference": 0.0267, "mean_absolute_difference_as_percent_of_the_mean_size": null, "mean_absolute_difference_in_changes_between_members_as_percent_of_their_mean_size": null}, "LDA against r²SCAN+rVV10": {"on_each_member's_sign": {"agree": 0, "disagree": 0, "too_close_to_tell": 3}, "on_each_pair's_order": {"agree": 0, "disagree": 0, "too_close_to_tell": 3}, "mean_difference": 0.042, "mean_absolute_difference_as_percent_of_the_mean_size": null, "mean_absolute_difference_in_changes_between_members_as_percent_of_their_mean_size": null}}}]}